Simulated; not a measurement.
{"formula": "HfNb2Au6", "space_group": "R-3m", "property": "electric field gradients and quadrupole couplings", "method": {"name": "r²SCAN", "program": "dft", "known_error": "These runs use's own PAW data, which differ from the ground state's."}, "notes": ["The gradients are for atoms at rest. Vzz is the tensor's principal value of largest size. A coupling is the size of eQVzz/h, for the isotope's tabulated quadrupole moment Q (Stone, IAEA, INDC(NDS)-0833, 2021).", "Spin–orbit coupling is left out, which can move the gradients at and beside Hf and Au. In our tests it moved some heavy elements' by next to nothing, and Bi's in Bi₂Se₃ by over half."], "caution": "Some of these results are doubtful; see the notes after them.", "values": {"sites": {"Hf": {"Vzz_1e21_V_per_m2": 2.09, "asymmetry": 0.0, "isotope": "177Hf", "quadrupole_coupling_size_MHz": 170, "highest_NQR_line_MHz": 36.5}, "Nb": {"Vzz_1e21_V_per_m2": 0.82, "asymmetry": 0.0, "isotope": "93Nb", "quadrupole_coupling_size_MHz": 6.35, "highest_NQR_line_MHz": 1.06}, "Au": {"Vzz_1e21_V_per_m2": 17.4, "asymmetry": 0.27, "Vzz_axis": "towards a neighbouring Au", "isotope": "197Au", "quadrupole_coupling_size_MHz": 230, "highest_NQR_line_MHz": 116}}}, "structure": {"cell": {"a": 8.094, "c": 8.36}, "sites": [["Hf", "3a", 0, 0, 0], ["Nb", "6c", 0, 0, 0.3497], ["Au", "18g", 0.334, 0, 0.5]], "relaxed_in": "r²SCAN", "starting_structure": "a calculated one from the Alexandria database"}, "ground_state": {"method": "r²SCAN", "program": "dft", "energy_above_hull_meV_per_atom": 27, "magnetic_order": "none"}, "notes_on_the_results": {"notes": ["By Löwdin's projections in the DFT code, Au's d orbitals hold 9.59 electrons, and dxy + dx²−y² − (dxz + dyz)/2 − dz² is −0.03, with z along the axis of Vzz. These counts move charge from anions to cations, so they compare only between sites with like neighbours, and to about 0.03 electron. A positive imbalance makes Vzz more positive, but uneven p orbitals, which aren't counted, often outweigh it.", "The gradient at Au is less sure than the known error says. Those of linear gold(I) were 11 to 38% too small, and those of square-planar gold(III) up to 1.9 mm/s off, most of all where the measured one is near zero.", "At Hf and Nb, a coarser mesh of k-points may change the gradient by up to a quarter, or by 0.04 × 10²¹ V/m² where it is small."]}, "run_times": {"this_property": ["r²SCAN single point with electric field gradients (9 atoms, 2,500 k-points): 2.5 min on 4 vCPUs (Intel Xeon).", "r²SCAN single point with electric field gradients on a coarser k-mesh as a check (9 atoms, 1,280 k-points): 2.0 min on 4 vCPUs (Intel Xeon).", "r²SCAN single point (9 atoms, 540 k-points): 31 s on 4 vCPUs (AMD EPYC).", "Together these used 20 vCPU-minutes."]}}